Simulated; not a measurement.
{"material": "Tm on GaSb(001)", "family": "semiconductors under one contact", "design": {"semiconductor": "GaSb", "face": "(001)", "contact": "Tm"}, "name": "Tm on GaSb(001)", "semiconductor": "GaSb", "semiconductor_face": "(001)", "contact": "Tm", "contact_structure": "hcp", "contact_space_group": "P6_3/mmc", "spin": "none, so any magnetic order is left out", "terminating_element": null, "segregated_element": null, "method": "Periodic cells of alternating semiconductor and contact, each with two interfaces and its own orientation of the contact, which takes the strain. The learned potential PET-MAD chose each cell's endings and arrangement. Our DFT code then relaxed all but the semiconductor's middle in r²SCAN (PAW, 480 eV). A barrier joins r²SCAN's Fermi level to the bulk's HSE06 band edges through the electrostatic potential in that middle, with spin–orbit coupling in the valence edge. It and the interface energy are means of the cell's two interfaces. The interface energy is against the bulk semiconductor and the strained contact, whose strain energy is the learned potential's, at the chemical potentials given, and against the pure element for any added atoms. A relaxation has settled once its forces are under 0.12 eV/Å and the next step promises under 0.03 eV, or once they are under 0.35 eV/Å and two steps have gained under 0.03 eV.", "check_against_measurements": {"summary": "The calculated electron barriers were compared with 84 published values, for cleanly laid metals and a few silicides on 16 semiconductors, and their difference between two semiconductors under one contact was 0.42 eV off (root mean square), or 0.38 eV without two partly finished cases. Diamond, SiC, GaN and ZnO were then set aside, as their barriers had been 0.6 to 1.2 eV off in separate checks of changing the contact, and on the other eleven it was 0.30 eV off, against 0.58 eV for predicting none, with barriers that were 0.16 eV too low on average, and nearly 0.4 eV on ZnS, ZnTe and CdTe. The difference between two contacts on one III–V crystal was worse than predicting none, and so was that between two nitrides or other such compounds on Si or Ge. On Ge, counting a later comparison, six of the seven contacts that were calculated under 0.35 eV measure 0.49 to 0.60. The ordered alloys, InAs, GaSb, AlSb, AlP, BP, BAs, BeTe, CdSe, the polar faces of CdS, compound contacts on any of these but Si and Ge, hole barriers, interface energies and the effect of changing the face are unchecked.", "properties": {"electron barrier": {"bar": "missed, with an error in a change of 0.42 eV, against a bar of 0.40 and 1.50 for predicting no change, once two partly finished cases are counted", "least_change_taken_as_resolved": "0.45 eV"}}, "failed": {"a barrier's change between two contacts on one III–V crystal": "an error in a change of 0.22 eV, against a bar of 0.40 and 0.17 for predicting no change", "a barrier's change between two nitrides or other such compounds on Si or Ge": "an error in a change of 0.36 eV, against a bar of 0.40 and 0.26 for predicting no change"}}, "known_limit": "Where our DFT code holds a lanthanide's 4f shell in the core, it uses pslibrary's PAW files with an added f projector. That projector was set by agreement with VASP, so a repeat in VASP isn't wholly independent.", "notes": ["the 4f electrons of Tm are held in the core, as for a trivalent atom", "every interface is clean and at 0 K; the search lets the outer 3 to 4 Å of each crystal mix, which for a reactive metal can take up most or all of the contact, as that may be only 11 Å thick", "the search is short and can miss the lowest arrangement, and the barriers have no image lowering or band bending", "the k-mesh is shifted to leave out the zone's centre, so states at a band's very edge aren't sampled; a negative barrier means that the Fermi level lies in the band, and its size is rough", "VASP supplied the band edges' small steps from the k-mesh to the true extrema, and the spin–orbit shift", "the learned potential was given Y in place of Tm"], "caution": "Some of these results are doubtful; see the notes after them.", "electron_barrier_eV": -0.07, "hole_barrier_eV": 0.61, "hse06_band_gap_eV": 0.54, "interface_energy_J_per_m2": -2.47, "values_are": "means over the cells", "cells_without_a_result": 0, "barrier_standard_error_eV": 0.1, "barrier_standard_error_is": "from the 0.14 eV by which such a contact's cells usually scatter", "chemical_potentials_against_the_elements_eV": {"Ga": -0.23, "Sb": -0.23, "Tm": 0.0}, "cells": [{"contact_face": "(0001)", "contact_strains_percent": [-0.5, -4.3], "area_angstrom2": 94.0, "formula": "Ga41Sb44Tm46", "electron_barrier_eV": -0.01, "hole_barrier_eV": 0.55, "interface_energy_J_per_m2": -2.53, "rough_electron_barriers_at_the_semiconductors_upper_and_lower_faces_from_the_field_in_its_middle_eV": [0.12, -0.15], "depth_of_the_deepest_atom_whose_bonding_differs_from_the_bulks_angstrom": 4.7, "k_mesh": [4, 2, 1], "largest_force_eV_per_angstrom": 0.123, "relaxation_settled": true, "thickest_mixed_layer_angstrom": 9.2, "contact_atoms": 46, "contact_atoms_over_3.6_angstrom_from_the_semiconductors": 6, "structure_from_the_learned_potential": {"lattice_angstrom": [[4.336, 4.336, 0.0], [-13.008, 8.672, 0.0], [-5.274, 3.424, 39.931]], "species": ["Sb", "Tm", "Tm", "Tm", "Tm", "Tm", "Tm", "Tm", "Tm", "Ga", "Sb", "Ga", "Sb", "Tm", "Ga", "Tm", "Sb", "Tm", "Ga", "Tm", "Ga", "Tm", "Tm", "Sb", "Tm", "Sb", "Ga", "Sb", "Tm", "Tm", "Sb", "Sb", "Tm", "Tm", "Ga", "Ga", "Ga", "Ga", "Ga", "Sb", "Sb", "Sb", "Sb", "Sb", "Ga", "Ga", "Ga", "Ga", "Ga", "Sb", "Sb", "Sb", "Sb", "Sb", "Ga", "Ga", "Ga", "Ga", "Ga", "Sb", "Sb", "Sb", "Sb", "Sb", "Ga", "Ga", "Ga", "Ga", "Ga", "Sb", "Sb", "Sb", "Sb", "Sb", "Ga", "Ga", "Ga", "Ga", "Ga", "Sb", "Sb", "Sb", "Sb", "Sb", "Ga", "Ga", "Ga", "Ga", "Ga", "Sb", "Sb", "Sb", "Sb", "Sb", "Tm", "Tm", "Tm", "Tm", "Ga", "Ga", "Ga", "Tm", "Ga", "Ga", "Sb", "Tm", "Tm", "Tm", "Tm", "Sb", "Sb", "Sb", "Sb", "Tm", "Tm", "Tm", "Tm", "Tm", "Tm", "Tm", "Tm", "Tm", "Tm", "Tm", "Tm", "Tm", "Tm", "Tm", "Tm", "Tm", "Tm"], "cartesian_positions_angstrom": [[-7.17, 7.938, -18.755], [-0.264, 4.033, -17.624], [-5.478, 5.434, -18.149], [3.146, 4.804, -17.493], [-2.268, 6.671, -17.797], [-7.407, 10.885, -17.293], [-4.53, 9.321, -17.812], [-11.031, 10.364, -16.752], [-3.285, 3.362, -16.285], [-0.917, 5.731, -15.196], [-4.581, 6.745, -15.551], [1.367, 4.232, -15.044], [-0.718, 2.164, -14.977], [-7.621, 7.711, -15.618], [-5.42, 9.861, -14.92], [-2.095, 8.566, -14.716], [-10.147, 8.904, -14.341], [-8.745, 12.001, -14.233], [-2.963, 5.204, -13.675], [1.083, 6.445, -12.945], [-7.262, 9.503, -13.043], [1.223, 2.23, -12.477], [-5.116, 7.294, -12.558], [-6.944, 4.8, -11.802], [-9.106, 7.079, -12.125], [3.223, 4.633, -11.686], [-4.06, 4.608, -11.173], [-0.493, 4.425, -11.107], [-8.301, 11.052, -10.434], [-1.793, 6.762, -9.75], [-6.129, 8.948, -10.132], [-10.612, 9.012, -10.14], [-2.009, 2.334, -9.48], [-6.196, 6.112, -9.153], [-3.708, 4.457, -8.558], [-3.946, 8.498, -8.549], [-8.515, 8.542, -8.588], [0.643, 4.245, -8.498], [3.348, 4.151, -8.436], [-0.044, 2.063, -6.992], [-8.635, 6.406, -6.969], [-8.636, 10.747, -6.973], [-0.022, 6.496, -7.008], [-4.315, 6.462, -6.807], [-6.504, 10.84, -5.366], [-2.168, 6.504, -5.366], [-6.504, 6.504, -5.366], [2.168, 2.168, -5.366], [-2.168, 2.168, -5.366], [-10.84, 8.672, -3.833], [-2.168, 8.672, -3.833], [-6.504, 8.672, -3.833], [2.168, 4.336, -3.833], [-2.168, 4.336, -3.833], [-4.336, 8.672, -2.3], [0.0, 4.336, -2.3], [-4.336, 4.336, -2.3], [-8.672, 8.672, -2.3], [4.336, 4.336, -2.3], [-8.672, 6.504, -0.766], [0.0, 6.504, -0.766], [-4.336, 6.504, -0.766], [-8.672, 10.84, -0.766], [0.0, 2.168, -0.766], [-2.168, 6.504, 0.766], [2.168, 2.168, 0.766], [-2.168, 2.168, 0.766], [-6.504, 6.504, 0.766], [-6.504, 10.84, 0.766], [-2.168, 8.672, 2.3], [2.168, 4.336, 2.3], [-2.168, 4.336, 2.3], [-6.504, 8.672, 2.3], [-10.84, 8.672, 2.3], [0.0, 4.336, 3.833], [-8.672, 8.672, 3.833], [4.336, 4.336, 3.833], [-4.336, 4.336, 3.833], [-4.336, 8.672, 3.833], [0.0, 6.504, 5.366], [-8.672, 10.84, 5.366], [0.0, 2.168, 5.366], [-4.336, 6.504, 5.366], [-8.672, 6.504, 5.366], [2.133, 2.252, 6.92], [-6.505, 6.493, 6.807], [-6.495, 10.807, 6.794], [-2.134, 2.228, 7.145], [-2.142, 6.486, 6.919], [-6.381, 8.63, 8.362], [-6.384, 4.425, 8.438], [-10.762, 8.591, 8.353], [2.135, 4.184, 8.88], [-1.935, 4.722, 8.997], [0.288, 6.948, 9.612], [-8.636, 10.641, 9.318], [-4.297, 6.725, 9.768], [-8.586, 6.469, 9.718], [0.24, 0.74, 9.98], [-2.086, 8.297, 11.17], [-6.637, 9.079, 11.056], [0.044, 3.474, 11.208], [-10.96, 7.425, 11.188], [-6.454, 6.522, 11.812], [-2.625, 2.017, 12.341], [4.06, 4.164, 12.7], [-4.42, 8.694, 13.117], [-4.443, 4.478, 13.338], [-8.841, 8.497, 13.023], [1.834, 2.061, 13.339], [-2.455, 6.567, 14.351], [-6.777, 10.816, 13.996], [-6.668, 6.555, 14.492], [0.348, 5.66, 15.094], [-0.685, 2.335, 15.231], [-9.967, 11.94, 16.004], [-1.718, 8.352, 16.705], [-11.132, 8.827, 16.008], [-2.643, 4.412, 17.001], [-8.893, 6.207, 16.449], [-7.618, 9.219, 16.43], [-4.756, 7.118, 16.755], [-6.558, 11.34, 18.96], [-7.511, 7.832, 19.538], [-13.225, 9.659, 18.607], [-9.814, 10.556, 19.097], [-2.342, 3.097, 20.289], [0.752, 4.448, 18.395], [-4.767, 5.428, 19.75], [-1.568, 6.468, 19.632], [-4.056, 8.975, 19.628]]}, "structure_relaxed_in_r2scan": {"lattice_angstrom": [[4.336, 4.336, 0.0], [-13.008, 8.672, 0.0], [-5.384, 3.383, 39.154]], "species": ["Sb", "Tm", "Tm", "Tm", "Tm", "Tm", "Tm", "Tm", "Tm", "Ga", "Sb", "Ga", "Sb", "Tm", "Ga", "Tm", "Sb", "Tm", "Ga", "Tm", "Ga", "Tm", "Tm", "Sb", "Tm", "Sb", "Ga", "Sb", "Tm", "Tm", "Sb", "Sb", "Tm", "Tm", "Ga", "Ga", "Ga", "Ga", "Ga", "Sb", "Sb", "Sb", "Sb", "Sb", "Ga", "Ga", "Ga", "Ga", "Ga", "Sb", "Sb", "Sb", "Sb", "Sb", "Ga", "Ga", "Ga", "Ga", "Ga", "Sb", "Sb", "Sb", "Sb", "Sb", "Ga", "Ga", "Ga", "Ga", "Ga", "Sb", "Sb", "Sb", "Sb", "Sb", "Ga", "Ga", "Ga", "Ga", "Ga", "Sb", "Sb", "Sb", "Sb", "Sb", "Ga", "Ga", "Ga", "Ga", "Ga", "Sb", "Sb", "Sb", "Sb", "Sb", "Tm", "Tm", "Tm", "Tm", "Ga", "Ga", "Ga", "Tm", "Ga", "Ga", "Sb", "Tm", "Tm", "Tm", "Tm", "Sb", "Sb", "Sb", "Sb", "Tm", "Tm", "Tm", "Tm", "Tm", "Tm", "Tm", "Tm", "Tm", "Tm", "Tm", "Tm", "Tm", "Tm", "Tm", "Tm", "Tm", "Tm"], "cartesian_positions_angstrom": [[-7.337, 7.886, -18.313], [-0.237, 4.048, -17.51], [-5.566, 5.453, -17.776], [3.236, 4.694, -17.393], [-2.441, 6.582, -17.39], [-7.434, 10.846, -17.203], [-4.56, 9.29, -17.54], [-10.986, 10.368, -16.579], [-3.427, 2.869, -16.742], [-0.863, 5.773, -15.027], [-4.709, 7.147, -15.292], [1.376, 4.263, -14.997], [-0.809, 2.178, -14.956], [-7.735, 7.686, -15.307], [-5.601, 10.003, -14.724], [-1.767, 8.572, -14.663], [-10.237, 8.957, -14.115], [-8.774, 12.023, -14.169], [-3.172, 4.928, -14.559], [1.044, 6.569, -12.931], [-7.353, 9.467, -12.853], [1.107, 2.409, -12.489], [-5.032, 7.203, -12.37], [-6.914, 4.771, -11.799], [-9.193, 7.03, -12.034], [3.232, 4.726, -11.719], [-3.864, 4.63, -11.029], [-0.381, 4.579, -10.898], [-8.417, 11.048, -10.365], [-1.974, 6.804, -9.642], [-6.216, 8.91, -10.125], [-10.7, 8.993, -10.157], [-2.101, 2.408, -9.574], [-6.291, 6.043, -9.155], [-4.034, 4.333, -8.512], [-4.07, 8.541, -8.494], [-8.623, 8.613, -8.511], [0.836, 4.286, -8.424], [3.548, 4.284, -8.518], [-0.037, 2.136, -7.01], [-8.643, 6.436, -6.935], [-8.643, 10.817, -6.934], [-0.011, 6.475, -6.958], [-4.323, 6.445, -6.838], [-6.504, 10.84, -5.366], [-2.168, 6.504, -5.366], [-6.504, 6.504, -5.366], [2.168, 2.168, -5.366], [-2.168, 2.168, -5.366], [-10.84, 8.672, -3.833], [-2.168, 8.672, -3.833], [-6.504, 8.672, -3.833], [2.168, 4.336, -3.833], [-2.168, 4.336, -3.833], [-4.336, 8.672, -2.3], [0.0, 4.336, -2.3], [-4.336, 4.336, -2.3], [-8.672, 8.672, -2.3], [4.336, 4.336, -2.3], [-8.672, 6.504, -0.766], [0.0, 6.504, -0.766], [-4.336, 6.504, -0.766], [-8.672, 10.84, -0.766], [0.0, 2.168, -0.766], [-2.168, 6.504, 0.766], [2.168, 2.168, 0.766], [-2.168, 2.168, 0.766], [-6.504, 6.504, 0.766], [-6.504, 10.84, 0.766], [-2.168, 8.672, 2.3], [2.168, 4.336, 2.3], [-2.168, 4.336, 2.3], [-6.504, 8.672, 2.3], [-10.84, 8.672, 2.3], [0.0, 4.336, 3.833], [-8.672, 8.672, 3.833], [4.336, 4.336, 3.833], [-4.336, 4.336, 3.833], [-4.336, 8.672, 3.833], [0.0, 6.504, 5.366], [-8.672, 10.84, 5.366], [0.0, 2.168, 5.366], [-4.336, 6.504, 5.366], [-8.672, 6.504, 5.366], [2.148, 2.276, 6.91], [-6.497, 6.516, 6.798], [-6.496, 10.849, 6.773], [-2.167, 2.372, 7.208], [-2.102, 6.505, 7.031], [-6.326, 8.69, 8.3], [-6.237, 4.496, 8.456], [-10.682, 8.621, 8.326], [2.18, 4.075, 8.931], [-1.867, 5.112, 9.494], [0.547, 7.116, 9.699], [-8.573, 10.607, 9.367], [-4.274, 6.956, 9.783], [-8.514, 6.554, 9.706], [0.282, 0.723, 9.908], [-2.055, 8.32, 11.185], [-6.609, 9.18, 11.014], [0.147, 3.466, 11.178], [-10.855, 7.498, 11.1], [-6.377, 6.606, 11.698], [-2.541, 2.04, 12.467], [4.058, 4.194, 12.591], [-4.362, 8.784, 12.987], [-4.338, 4.62, 13.204], [-8.801, 8.545, 12.87], [1.92, 1.98, 13.192], [-2.378, 6.741, 14.114], [-6.668, 10.834, 13.778], [-6.677, 6.684, 14.305], [0.373, 6.115, 15.356], [-0.555, 2.448, 15.19], [-10.13, 12.053, 15.785], [-1.816, 8.599, 16.41], [-11.187, 8.792, 15.839], [-2.68, 4.721, 16.556], [-8.924, 6.344, 16.202], [-7.707, 9.446, 16.193], [-4.84, 7.309, 16.548], [-6.594, 11.225, 18.772], [-7.517, 7.844, 19.044], [-13.326, 9.475, 18.352], [-9.894, 10.452, 18.734], [-2.489, 3.065, 19.586], [0.622, 4.24, 18.186], [-4.756, 5.464, 19.302], [-1.577, 6.495, 19.022], [-3.98, 9.025, 19.186]]}}, {"contact_face": "(0001)", "contact_strains_percent": [3.4, -0.5], "area_angstrom2": 56.4, "formula": "Ga21Sb24Tm32", "electron_barrier_eV": -0.13, "hole_barrier_eV": 0.66, "interface_energy_J_per_m2": -2.41, "depth_of_the_deepest_atom_whose_bonding_differs_from_the_bulks_angstrom": 4.5, "k_mesh": [6, 4, 1], "largest_force_eV_per_angstrom": 0.039, "relaxation_settled": true, "thickest_mixed_layer_angstrom": 3.1, "contact_atoms": 32, "contact_atoms_over_3.6_angstrom_from_the_semiconductors": 10, "structure_from_the_learned_potential": {"lattice_angstrom": [[4.336, 4.336, 0.0], [-8.672, 4.336, 0.0], [-3.823, 0.804, 40.078]], "species": ["Tm", "Tm", "Tm", "Tm", "Tm", "Sb", "Sb", "Sb", "Tm", "Tm", "Tm", "Tm", "Tm", "Tm", "Ga", "Ga", "Ga", "Sb", "Sb", "Sb", "Ga", "Ga", "Ga", "Sb", "Sb", "Sb", "Ga", "Ga", "Ga", "Sb", "Sb", "Sb", "Ga", "Ga", "Ga", "Sb", "Sb", "Sb", "Ga", "Ga", "Ga", "Sb", "Sb", "Sb", "Ga", "Ga", "Ga", "Sb", "Sb", "Sb", "Ga", "Ga", "Ga", "Tm", "Tm", "Tm", "Tm", "Tm", "Tm", "Sb", "Sb", "Sb", "Tm", "Tm", "Tm", "Tm", "Tm", "Tm", "Tm", "Tm", "Tm", "Tm", "Tm", "Tm", "Tm", "Tm", "Tm"], "cartesian_positions_angstrom": [[-3.209, 5.36, -15.062], [2.807, 3.769, -14.967], [-0.478, 2.722, -14.935], [0.182, 6.313, -14.874], [-6.631, 4.458, -14.875], [-2.112, 6.55, -12.404], [2.12, 2.154, -12.392], [-2.172, 2.128, -12.386], [-4.32, 4.348, -11.702], [0.004, -0.01, -11.675], [-0.002, 4.338, -11.669], [-2.168, 6.499, -9.266], [-2.171, 2.157, -9.259], [2.161, 2.159, -9.258], [-4.337, 4.333, -8.852], [4.33, 4.319, -8.825], [-0.006, 4.326, -8.821], [-4.335, 6.487, -6.964], [-0.0, 2.152, -6.961], [-0.001, 6.498, -6.966], [-2.168, 2.168, -5.366], [-2.168, 6.504, -5.366], [2.168, 2.168, -5.366], [-2.168, 4.336, -3.833], [-6.504, 4.336, -3.833], [2.168, 4.336, -3.833], [4.336, 4.336, -2.3], [0.0, 4.336, -2.3], [-4.336, 4.336, -2.3], [0.0, 2.168, -0.766], [0.0, 6.504, -0.766], [-4.336, 6.504, -0.766], [-2.168, 6.504, 0.766], [2.168, 2.168, 0.766], [-2.168, 2.168, 0.766], [-6.504, 4.336, 2.3], [2.168, 4.336, 2.3], [-2.168, 4.336, 2.3], [0.0, 4.336, 3.833], [-4.336, 4.336, 3.833], [0.0, 0.0, 3.833], [0.0, 6.504, 5.366], [-4.336, 6.504, 5.366], [0.0, 2.168, 5.366], [2.169, 2.166, 6.88], [-2.167, 2.166, 6.879], [-2.168, 6.508, 6.879], [-2.164, 4.339, 8.482], [-6.504, 4.337, 8.49], [2.178, 4.334, 8.486], [0.003, 4.341, 10.336], [-4.336, 4.341, 10.348], [4.329, 4.337, 10.368], [-2.17, 2.173, 10.775], [-2.168, 6.506, 10.782], [2.159, 2.166, 10.787], [0.002, 4.342, 13.186], [-4.341, 4.35, 13.197], [4.321, 4.33, 13.217], [-2.168, 2.207, 13.902], [-2.123, 6.53, 13.909], [2.109, 2.133, 13.916], [-6.419, 4.262, 16.392], [-0.222, 2.408, 16.407], [0.43, 6.012, 16.448], [-2.86, 4.969, 16.503], [3.135, 3.386, 16.57], [-3.511, 7.062, 19.334], [-4.425, 3.61, 19.35], [-1.826, 1.046, 19.338], [1.67, 1.864, 19.365], [-0.924, 4.456, 19.348], [-6.388, 4.166, 22.259], [-2.955, 5.094, 22.25], [-0.371, 2.49, 22.259], [3.13, 3.347, 22.232], [0.546, 5.937, 22.248]]}, "structure_relaxed_in_r2scan": {"lattice_angstrom": [[4.336, 4.336, 0.0], [-8.672, 4.336, 0.0], [-3.796, 0.832, 39.492]], "species": ["Tm", "Tm", "Tm", "Tm", "Tm", "Sb", "Sb", "Sb", "Tm", "Tm", "Tm", "Tm", "Tm", "Tm", "Ga", "Ga", "Ga", "Sb", "Sb", "Sb", "Ga", "Ga", "Ga", "Sb", "Sb", "Sb", "Ga", "Ga", "Ga", "Sb", "Sb", "Sb", "Ga", "Ga", "Ga", "Sb", "Sb", "Sb", "Ga", "Ga", "Ga", "Sb", "Sb", "Sb", "Ga", "Ga", "Ga", "Sb", "Sb", "Sb", "Ga", "Ga", "Ga", "Tm", "Tm", "Tm", "Tm", "Tm", "Tm", "Sb", "Sb", "Sb", "Tm", "Tm", "Tm", "Tm", "Tm", "Tm", "Tm", "Tm", "Tm", "Tm", "Tm", "Tm", "Tm", "Tm", "Tm"], "cartesian_positions_angstrom": [[-3.227, 5.348, -14.914], [2.815, 3.767, -14.839], [-0.479, 2.728, -14.812], [0.179, 6.324, -14.744], [-6.623, 4.455, -14.731], [-2.079, 6.57, -12.366], [2.092, 2.16, -12.336], [-2.173, 2.113, -12.324], [-4.3, 4.368, -11.661], [-0.003, -0.026, -11.63], [-0.018, 4.346, -11.629], [-2.162, 6.49, -9.306], [-2.165, 2.166, -9.282], [2.164, 2.178, -9.29], [-4.341, 4.338, -8.875], [4.34, 4.328, -8.844], [0.011, 4.337, -8.851], [-4.336, 6.499, -6.972], [0.003, 2.166, -6.965], [-0.003, 6.505, -6.974], [-2.168, 2.168, -5.366], [-2.168, 6.504, -5.366], [2.168, 2.168, -5.366], [-2.168, 4.336, -3.833], [-6.504, 4.336, -3.833], [2.168, 4.336, -3.833], [4.336, 4.336, -2.3], [0.0, 4.336, -2.3], [-4.336, 4.336, -2.3], [0.0, 2.168, -0.766], [0.0, 6.504, -0.766], [-4.336, 6.504, -0.766], [-2.168, 6.504, 0.766], [2.168, 2.168, 0.766], [-2.168, 2.168, 0.766], [-6.504, 4.336, 2.3], [2.168, 4.336, 2.3], [-2.168, 4.336, 2.3], [0.0, 4.336, 3.833], [-4.336, 4.336, 3.833], [0.0, 0.0, 3.833], [0.0, 6.504, 5.366], [-4.336, 6.504, 5.366], [0.0, 2.168, 5.366], [2.168, 2.167, 6.914], [-2.169, 2.168, 6.913], [-2.168, 6.51, 6.914], [-2.181, 4.338, 8.534], [-6.512, 4.34, 8.546], [2.168, 4.337, 8.539], [-0.006, 4.338, 10.413], [-4.357, 4.325, 10.43], [4.334, 4.351, 10.443], [-2.187, 2.172, 10.85], [-2.186, 6.503, 10.869], [2.174, 2.173, 10.88], [0.007, 4.341, 13.204], [-4.358, 4.369, 13.212], [4.296, 4.306, 13.229], [-2.182, 2.22, 13.902], [-2.106, 6.53, 13.93], [2.07, 2.105, 13.952], [-6.436, 4.261, 16.347], [-0.233, 2.393, 16.345], [0.444, 5.996, 16.415], [-2.87, 4.953, 16.438], [3.137, 3.396, 16.502], [-3.486, 7.075, 19.18], [-4.406, 3.634, 19.2], [-1.802, 1.071, 19.173], [1.688, 1.883, 19.208], [-0.905, 4.47, 19.189], [-6.389, 4.153, 21.934], [-2.958, 5.082, 21.916], [-0.381, 2.481, 21.929], [3.128, 3.336, 21.908], [0.549, 5.922, 21.912]]}}], "notes_on_the_results": {"notes": ["in cell 2 the two interfaces together are rich in the semiconductor's anions, as the search could choose among a face's endings and add atoms; a real contact with fewer to draw on could have another barrier", "the chemical potentials given are in the middle of the range that the two crystals allow; the search could add or remove atoms at those, as if from a reservoir, and the interface energy includes what that gained; had the two crystals been their only source, with pure elements left over, the same cells would give about −2.4 J/m², or less if those elements reacted in turn", "at electron barriers under 0.20 eV the Fermi level is inside r²SCAN's own conduction band, whose electrons may hold the barrier up", "in all of its cells the two crystals have mixed, so the interface isn't abrupt: the barrier there is that of the mixed layer found, and not of the contact's own crystal and face, and the interface energy includes the heat of that reaction, as far as this thin cell and short search let it go", "the learned potential has this contact's own cell up to 4% from r²SCAN's, so its choice of cells, and the strain energy that the interface energy rests on, are less sure", "the calculated gap is 0.2 to 0.4 eV narrower than the measured one"]}, "run_times": ["structure search with the learned potential PET-MAD, 2 runs (77 to 131 atoms): 358 to 704 s each on 16 vCPUs (AMD EPYC, Intel Xeon).", "r²SCAN relaxation in our DFT code, 2 runs (77 to 131 atoms): 89 to 1,520 s each on 16 vCPUs (AMD EPYC, Intel Xeon).", "r²SCAN single point in our DFT code (131 atoms): 882 s on 16 vCPUs (AMD EPYC).", "r²SCAN single point in our DFT code (77 atoms): 125 s on 16 vCPUs (AMD EPYC)."]}